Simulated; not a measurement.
{"formula": "Na5AuO2(CO3)", "space_group": "Pmm2", "property": "refractive index and optical absorption", "method": {"name": "r²SCAN by independent particles, moved to HSE06's gap, without excitons, local fields, phonons or spin–orbit coupling", "program": "dft", "known_error": "In our tests on 54 crystals with direct gaps over 1.2 eV, it missed the refractive index measured below the gap by 3% on average, while Abbe numbers were about a quarter too high, and absorption near the edge was often only half the measured."}, "notes": ["Local fields, which are strong in a molecule or a molecular ion, would lower the index most along its bonds, and can halve the birefringence, though they hardly changed a carbonate's. If p, d or f levels of Au form a band edge, spin–orbit coupling mixes them, which can brighten a weak or forbidden transition, though not one that parity forbids, and can shrink the spread between polarisations.", "The onsets share the error of HSE06's gap. In our tests on 150 semiconductors to which it gave 1 to 4 eV, HSE06 missed the measured gap by 0.3 eV on average, and was up to about 1 eV too narrow in ionic ones.", "Coordinates of k are in the reciprocal axes of the conventional cell.", "The remaining notes are on the crystal's structure and ground state.", "In our tests on compounds of Rh, Ir, Pd, Pt or Au with oxygen or a halogen, the gap in r²SCAN was typically 30 to 50% narrower than HSE06's, which may itself be too wide.", "With spin–orbit coupling a gap in r²SCAN is usually too narrow, so it needn't be nearer the real one than the gap without."], "caution": "Some of these results are doubtful; see the notes after them.", "structure": {"cell": {"a": 4.425, "b": 8.705, "c": 4.786}, "sites": [["Na", "1a", 0, 0, 0], ["Na", "2g", 0, 0.2649, 0.4588], ["Na", "2h", 0.5, 0.2454, 0.966], ["Au", "1b", 0, 0.5, 0.9571], ["C", "1c", 0.5, 0, 0.5378], ["O", "1c", 0.5, 0, 0.8064], ["O", "2g", 0, 0.2698, 0.9555], ["O", "2h", 0.5, 0.1296, 0.4057]], "relaxed_in": "r²SCAN", "starting_structure": "a calculated one, made by putting other elements into a structure from the Materials Project or the Crystallography Open Database and relaxing it with the learned potential PET-OMat"}, "values": {"refractive_index_at_long_wavelengths": 1.67, "electronic_permittivity": 2.79, "refractive_index_at_589_nm": 1.71, "refractive_index_at_589_nm_by_polarisation": {"along a": 1.62, "along b": 1.83, "along c": 1.69}, "birefringence_at_long_wavelengths": 0.187, "birefringence_at_589_nm": 0.215, "abbe_number": 20, "onset_of_direct_absorption_at_1_per_μm_eV": 3.48, "onset_above_band_gap_eV": 0.34, "onset_of_direct_absorption_at_10_per_μm_eV": 5.15, "direct_absorption_at_589_nm_per_μm": 0, "efficiency_of_an_ideal_solar_cell_0.5_μm_thick_by_direct_absorption_percent": 1.3}, "ground_state": {"method": "r²SCAN", "program": "dft", "energy_above_hull_meV_per_atom": 32, "magnetic_order": "none"}, "notes_on_the_results": {"notes": ["Every transition is moved up by 0.99 eV, which makes the least direct gap 3.18 eV, as in HSE06. The band gap in HSE06 is 3.13 eV, and without phonons nothing is absorbed between the two.", "The transition across r²SCAN's least direct gap, at the zone-boundary point k = (0, 0, 0.5), is forbidden or nearly so: its Kane energy 2|p|²/m is under 0.01 eV. The first transition at that point whose mean Kane energy is 1 eV or more lies 2.27 eV higher.", "Some polarisation reaches 1 per μm at 3.43 eV, and at 4.92 eV all of them do, a spread of 1.49 eV. By axis, it is first reached at 4.92 eV along a, 3.43 eV along b and 3.95 eV along c.", "Up to 10 eV, the mean ε₂, smoothed by 0.1 eV, has peaks of 0.49 at 4.1 eV, 3.9 at 5.8 eV, 2.2 at 7.0 eV and 3.6 at 9.0 eV.", "Sunlight (AM1.5G) offers 1.2 mA/cm² above the band gap of 3.13 eV, of which a film 500 nm thick on a mirror, with no reflection at its front, absorbs 0.5. With only the radiative loss of a perfect absorber with that gap, a film's efficiency would be 1.3%.", "Spin–orbit coupling, which is left out, narrows the least direct gap by 0.11 eV, and may move the onsets by as much."]}, "run_times": {"this_property": ["HSE06 single point with band energies (12 atoms, 75 k-points, bands at 8 k-points): 18 s on 16 vCPUs (Intel Xeon).", "r²SCAN single point with independent-particle optics (12 atoms, 100 k-points, 50-point k-mesh for the optics, 88 bands, k·p interpolation between the k-points): 98 s on 4 vCPUs (Intel Xeon).", "r²SCAN single point with independent-particle optics (12 atoms, 100 k-points, 1 k-point for the optics, 19 empty bands): 37 s on 4 vCPUs (Intel Xeon).", "Together these used 14 vCPU-minutes."]}}